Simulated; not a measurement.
{"formula": "CaWO4", "space_group": "I4_1/a", "property": "sound speeds, the Debye temperature, and rough estimates of the thermal conductivity", "method": {"name": "Christoffel's equation for sound, starting from the crystal as relaxed in PBE+D3", "program": "dft", "run_in": "PBE+D3", "by_quantity": ["Debye temperature, longitudinal speed of sound, transverse speed of sound: PBE+D3, from the elastic constants"], "in_general": "The elastic constants, from strained cells in the ground state's own method, give the speeds and the Debye temperature. Cahill's model gives the conductivity of a glass, and Slack's formula a rough one for the crystal, with no scattering calculated and the anharmonicity guessed from Poisson's ratio. In our test on 51 measured crystals, with r²SCAN's elastic constants, Slack's was typically off by a factor of 2.6, either way. The ground state's own program gives the stresses. Our own scripts fit the elastic constants to them, and apply the published formulas."}, "structure": {"origin_choice": 2, "cell": {"a": 5.255, "c": 11.384}, "sites": [["Ca", "4a", 0, 0.25, 0.125], ["W", "4b", 0, 0.25, 0.625], ["O", "16f", 0.1531, 0.0072, 0.7111]], "relaxed_in": "PBE+D3", "starting_structure": "a measured one from the Crystallography Open Database"}, "values": {"longitudinal_sound_speed_of_a_polycrystal_in_km/s": 4.54, "shear_sound_speed_of_a_polycrystal_in_km/s": 2.4, "Debye_mean_of_the_sound_speeds_in_km/s": 2.67, "highest_sound_speed_in_any_direction_in_km/s": 5.09, "lowest_sound_speed_in_any_direction_in_km/s": 1.93, "acoustic_impedance_of_a_polycrystal_in_MRayl": 27.6, "Debye_temperature_from_the_elastic_constants_in_K": 337, "least_lattice_thermal_conductivity_at_300_K_by_Cahill's_model_in_W/(m_K)": 0.85, "lattice_thermal_conductivity_at_300_K_by_Slack's_formula_in_W/(m_K)": 2.6}, "notes_on_the_results": {"notes": ["Sound, from the elastic constants by the DFT code's PBE+D3: in a polycrystal 4.54 km/s lengthwise and 2.40 in shear, from a bulk modulus of 78.7 GPa, a shear modulus of 35.2 GPa and a density of 6.08 g/cm³. Its acoustic impedance is 27.6 MRayl.", "The three waves' speeds in km/s are 4.87, 2.42 and 2.25 along a; 4.51, 2.25 and 2.25 along c. Over all directions they range from 1.93 to 5.09.", "Debye temperature: 337 K, from a mean speed of 2.67 km/s, which is over the single crystal's directions and weights the slowest waves most.", "Cahill's model gives 0.85 W/(m K) at 300 K for the conductivity that its lattice would have as a glass, which is roughly the least that it could have.", "Slack's formula gives 2.6 W/(m K) at 300 K, for 12 atoms in the primitive cell and a Grüneisen parameter of 1.81, which is only guessed from Poisson's ratio, 0.31. No scattering of phonons was calculated."]}, "run_times": {"this_calculation": ["PBE+D3 relaxation in a fixed cell for the elastic constants, 3 runs (12 atoms, 128 k-points): from 15 s to 51 s (both of those: 6 steps) on 16 vCPUs (Intel Xeon), summing to 91 s.", "PBE+D3 relaxation in a fixed cell for the elastic constants, 2 runs (12 atoms, 128 k-points): 4 s (1 step) and 25 s (5 steps) on 4 vCPUs (Intel Xeon).", "Together these used 26 vCPU-minutes."]}}